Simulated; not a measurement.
{"formula": "LaZr5", "space_group": "P-6m2", "property": "electric field gradients and quadrupole couplings", "method": {"name": "r²SCAN", "program": "dft", "known_error": "In our tests on 74 crystals, 83 quadrupole couplings of various elements lay typically 10% from the measured ones, and within 25% four times in five, though small ones can be far off."}, "notes": ["The gradients are for atoms at rest. Vzz is the tensor's principal value of largest size. A coupling is the size of eQVzz/h, for the isotope's tabulated quadrupole moment Q (Stone, IAEA, INDC(NDS)-0833, 2021). A site's number counts its element's sites in the structure's order."], "caution": "Some of these results are doubtful; see the notes after them.", "values": {"sites": {"La": {"Vzz_1e21_V_per_m2": -16.6, "asymmetry": 0.0, "Vzz_axis": "along c", "isotope": "139La", "quadrupole_coupling_size_MHz": 82.5, "highest_NQR_line_MHz": 17.7}, "Zr1": {"Vzz_1e21_V_per_m2": 5.83, "asymmetry": 0.0, "isotope": "91Zr", "quadrupole_coupling_size_MHz": 24.8, "highest_NQR_line_MHz": 7.44}, "Zr2": {"Vzz_1e21_V_per_m2": 6.19, "asymmetry": 0.0, "isotope": "91Zr", "quadrupole_coupling_size_MHz": 26.3, "highest_NQR_line_MHz": 7.9}, "Zr3": {"Vzz_1e21_V_per_m2": 6.4, "asymmetry": 0.0, "isotope": "91Zr", "quadrupole_coupling_size_MHz": 27.3, "highest_NQR_line_MHz": 8.18}}}, "structure": {"cell": {"a": 3.289, "c": 16.07}, "sites": [["La", "1a", 0, 0, 0], ["Zr", "1d", "1/3", "2/3", 0.5], ["Zr", "2g", 0, 0, 0.3403], ["Zr", "2h", "1/3", "2/3", 0.1848]], "relaxed_in": "r²SCAN", "starting_structure": "a calculated one from the Alexandria database"}, "ground_state": {"method": "r²SCAN", "program": "dft", "energy_above_hull_meV_per_atom": 96, "magnetic_order": "none"}, "notes_on_the_results": {"notes": ["At Zr1, Zr2 and Zr3, a coarser mesh of k-points may change the gradient by up to a quarter, or by 0.04 × 10²¹ V/m² where it is small."]}, "run_times": {"this_property": ["r²SCAN single point with electric field gradients, 2 runs (6 atoms): 29 s (1,444 k-points) and 47 s (3,125 k-points) on 4 vCPUs (Intel Xeon)."]}}